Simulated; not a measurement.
{"formula": "Cs3NpBr6", "space_group": "P2_1/c", "property": "relaxed structure and formation energy", "method": {"name": "r²SCAN+U (U = 1 eV on Np)", "program": "dft", "known_error": "On 18 oxides and halides of Np and Pu in our tests, each left out of the fit of its elements' energies, it missed measured formation enthalpies by 0.04 eV per atom on average, but, partly against estimated enthalpies, it put some halides 0.05 to 0.27 too low."}, "notes": ["A learned potential took the relaxation's first steps, and DFT finished it. No distortion of lower symmetry was looked for, except any that an order of spins or orbitals brings, so the crystal may be unstable against one.", "The values with spin–orbit coupling rest on a further run, with no atom moved and the spins started along c. All the others leave it out.", "The hull is built from a list of measured and predicted phases of these elements, in the same method. Most of those were relaxed by a learned potential and then loosely by DFT, which in a few left the potential's cell as it was.", "The energies of the metals with a U, and of O₂, F₂ and Cl₂, each have a shift that is fitted to measured formation enthalpies.", "In our tests on halides, partly against estimated enthalpies, the method favoured trivalent Np too much, by up to 0.25 eV per atom, which bears on the energy above the hull.", "A label such as Cs1 counts that element's sites, in the structure's order.", "The formation energy is relative to bcc Cs, Np's fitted energy and solid Br₂.", "The moments on neptunium are the spins alone, without the orbital moment, which opposes the spin and is usually as large or larger. The real moments on neptunium, and their order, may be quite different, or they may vanish.", "Neptunium has no stable isotope, so this crystal is radioactive.", "The formation energy isn't corrected for spin–orbit coupling.", "In our tests on NpO₂ and PuO₂, the gap in r²SCAN+U was 0.9 to 1.4 eV too narrow (against the measured gaps in McCleskey et al., J. Appl. Phys. 113, 013515, 2013).", "With spin–orbit coupling a gap in r²SCAN+U is usually too narrow, so it needn't be nearer the real one than the gap without.", "r²SCAN+U can choose the wrong magnetic order, or give one to a crystal that really has none."], "caution": "Some of these results are doubtful; see the notes after them.", "structure": {"cell": {"a": 8.369, "b": 9.11, "c": 14.85, "beta": 125.93}, "sites": [["Cs", "2a", 0, 0, 0], ["Cs", "4e", 0.2778, 0.0765, 0.7469], ["Np", "2d", 0.5, 0, 0.5], ["Br", "4e", 0.1527, 0.0546, 0.2756], ["Br", "4e", 0.271, 0.6724, 0.052], ["Br", "4e", 0.4093, 0.2306, 0.0691]], "relaxed_in": "r²SCAN+U (U = 1 eV on Np)", "before_relaxation": {"source": "a calculated one from the Alexandria database", "space_group": "P2_1/c", "cell": {"a": 8.521, "b": 9.06, "c": 14.871, "beta": 124.82}, "sites": [["Cs", "2a", 0, 0, 0], ["Cs", "4e", 0.2768, 0.0699, 0.7505], ["Np", "2d", 0.5, 0, 0.5], ["Br", "4e", 0.1619, 0.0498, 0.28], ["Br", "4e", 0.2863, 0.678, 0.0573], ["Br", "4e", 0.4026, 0.232, 0.0666]]}}, "values": {"formation_energy_eV_per_atom": -2.043, "energy_above_hull_meV_per_atom": 20, "band_gap_eV": 2.86, "gap_is_direct": false, "least_direct_gap_eV": 2.87, "density_g_per_cm3": 4.04, "volume_Å3_per_atom": 45.84, "magnetic_order": "ferromagnetic", "kind_of_order_is_decided_in_this_method": false, "net_moment_μB_per_formula_unit": 4.0, "band_gap_with_spin_orbit_eV": 2.73, "dimensions_of_bonding": 3, "is_polar": false, "nearest_neighbours_Å": {"Np–Br": 2.9, "Cs–Br": 3.53}, "neighbours": {"Cs1": "6 Br (2 at 3.53, 2 at 3.55 and 2 at 3.62 Å) [CsBr₆ octahedron, angles 83 to 97°]", "Cs2": "8 Br at 3.62 to 4.46 Å [1 more Br at 5.11 Å]", "Np": "6 Br (2 at 2.90, 2 at 2.91 and 2 at 2.93 Å) [NpBr₆ octahedron]", "Br1": "1 Np at 2.90 Å and 3 Cs (1 at 3.53 and 2 at 3.62 Å)", "Br2": "1 Np at 2.91 Å and 4 Cs at 3.55 to 4.20 Å", "Br3": "1 Np at 2.93 Å and 4 Cs (3 at 3.62 to 3.83 and 1 at 4.46 Å)"}, "lowest_mixture_of_other_formulas": [{"formula": "Cs2NpBr5", "space_group": "Pnma", "share_of_atoms": 0.8, "formation_energy_eV_per_atom": -2.06, "structure_is_by_analogy": true}, {"formula": "CsBr", "space_group": "Pm-3m", "share_of_atoms": 0.2, "formation_energy_eV_per_atom": -2.027, "structure_is_from": "the Materials Project"}], "energy_above_that_mixture_meV_per_atom": 11}, "notes_on_the_results": {"notes": ["The crystal lies 20 meV per atom above another structure of this formula, one built by analogy with a form of Cs₃LaBr₆, in space group P2_1/c too but with its atoms arranged differently. That structure has a formation energy of −2.063 eV per atom and 43.3 Å³ per atom, and is listed with 40 atoms in its primitive cell. On its own mesh of k-points, that structure's gap is 2.8 eV in r²SCAN+U (a full calculation may find another magnetic order, and a gap that differs by about 1 eV).", "The magnetic order is undecided, since the lowest states are too close to rank with confidence. The spins lie 8.4 Å or more apart and hardly couple, so they would be paramagnetic at all but the lowest temperatures.", "Occupations of the f shells' natural orbitals, out of 1 for each spin, with U = 1 eV on Np: Np, majority 1.00 × 4, 0.04 × 2, 0.01 and minority 0.04, 0.03 × 2, 0.01 × 3, 0.00. These 5f orbitals are found without spin–orbit coupling, which would mix them, so the real states are combinations of them.", "The electrons with a U may settle in several states, and this is the lowest that a search found in this cell.", "The band gap is indirect, from Γ to the zone-boundary point k = (0.5, 0, −1). Both edges of the gap belong to the majority spin. The least direct gap within one spin lies at Γ. Here k is in the reciprocal axes of the conventional cell."]}, "run_times": {"relaxation_and_ground_state": ["The learned potential PET-OMat, first guess at the structure, which DFT may not use (20 atoms): 8 s on 4 vCPUs (Intel Xeon).", "r²SCAN+U single point, 5 runs (20 atoms, spin-polarised): from 49 s (8 k-points, light settings) to 2.5 min (12 k-points) on 4 vCPUs, summing to 7.0 min.", "r²SCAN+U single point, 8 runs (spin-polarised, light settings): from 12 s (20 atoms, 18 k-points) to 73 s (40 atoms, 9 k-points) on 16 vCPUs, summing to 5.0 min.", "r²SCAN+U search for the lowest filling of the orbitals, 2 runs (20 atoms, 4 k-points, spin-polarised, light settings): 68 to 87 s each on 4 vCPUs.", "r²SCAN+U relaxation, 3 runs (20 atoms, spin-polarised): from 5.5 min to 16 min (both of those: 54 k-points, 2 steps) on 16 vCPUs (Intel Xeon), summing to 29 min.", "r²SCAN+U single point with band energies, 3 runs (20 atoms, spin-polarised): from 33 s (8 k-points, bands at 15 k-points) to 3.0 min (54 k-points, bands at 50 k-points) on 16 vCPUs, summing to 5.5 min.", "r²SCAN+U+SOC single point with band energies (20 atoms, 8 k-points, bands at 15 k-points): 18 min on 16 vCPUs (Intel Xeon).", "r²SCAN+U+SOC single point with band energies (20 atoms, 8 k-points, with a search for the band edges over many further k-points): 39 min on 32 vCPUs (Intel Xeon).", "Together these used 37 vCPU-hours."]}}